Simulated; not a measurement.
{"formula": "CaSnS2", "space_group": "P2_1/m", "property": "Seebeck coefficient against doping and temperature", "of": {"carriers": "holes"}, "method": {"name": "Boltzmann equation at a constant relaxation time, on HSE06's bands with spin–orbit coupling, as our own script fitted them to its levels and r²SCAN's", "program": "The DFT code and BoltzTraP2 26.3.1", "known_error": "In our tests on 16 doped crystals with gaps under 1 eV in r²SCAN, it missed 66 measured coefficients by 20 μV/K in the median, and nine in ten by under 70. Our checks add no k-points between the lines that a note describes, so a value can occasionally be off by several times what they show, above all where many bands cross near an edge, as in a supercell."}, "notes": ["Each mass is that of one parabolic band with as many holes and the same conductivity or Seebeck coefficient. Those are of the holes alone, and count the undoped crystal's own among them.", "While one sign of carrier conducts, the coefficient depends on how the relaxation time changes with energy, and not on its length. The second set of values has scattering in proportion to the density of states, which in doped crystals missed measurements by more, nearly always falling short, and sometimes had the wrong sign.", "Doping only moves the Fermi level in the static crystal's bands, which is crude at 10²¹ per cm³. Phonon drag and polarons are left out, and whether the crystal can be so doped or so heated isn't calculated."], "caution": "Some of these results are doubtful; see the notes after them.", "structure": {"cell": {"a": 4.143, "b": 4.018, "c": 11.428, "beta": 95.87}, "sites": [["Ca", "2e", 0.2125, 0.25, 0.3777], ["Sn", "2e", 0.3073, 0.25, 0.8788], ["S", "2e", 0.1053, 0.25, 0.1388], ["S", "2e", 0.2886, 0.25, 0.6279]], "relaxed_in": "r²SCAN+rVV10", "starting_structure": "a calculated one from the Open Quantum Materials Database"}, "values": {"net_doping_per_cm3": [1e+18, 1e+19, 1e+20, 1e+21], "seebeck_coefficient_microvolt_per_K": {"300 K": [370, 174, 33, null], "600 K": [434, 238, 71, null], "900 K": [461, 285, 118, null]}, "seebeck_coefficient_with_scattering_by_density_of_states_microvolt_per_K": {"300 K": [355, 162, 21, null], "600 K": [415, 218, 36, null], "900 K": [426, 250, 58, null]}, "seebeck_coefficient_by_axis_microvolt_per_K": {"best conducting": {"300 K": [373, 177, 37, null], "600 K": [439, 242, 77, null], "900 K": [468, 291, 122, null]}, "second": {"300 K": [367, 171, 28, null], "600 K": [428, 231, 63, null], "900 K": [456, 277, 111, null]}, "third": {"300 K": [null, null, null, null], "600 K": [null, null, null, null], "900 K": [null, null, null, null]}}, "conductivity_over_relaxation_time_1e18_per_ohm_m_s": {"300 K": [0.16, 1.6, 12, null], "600 K": [0.15, 1.4, 11, null], "900 K": [0.13, 1.3, 10, null]}, "conductivity_over_relaxation_time_by_axis_1e18_per_ohm_m_s": {"best conducting": {"300 K": [0.26, 2.6, 22, null], "600 K": [0.25, 2.4, 21, null], "900 K": [0.23, 2.2, 19, null]}, "second": {"300 K": [0.22, 2.1, 14, null], "600 K": [0.19, 1.8, 13, null], "900 K": [0.17, 1.6, 12, null]}, "third": {"300 K": [null, null, null, null], "600 K": [null, null, null, null], "900 K": [null, null, null, null]}}, "undoped_seebeck_coefficient_microvolt_per_K": {"600 K": 141, "900 K": 109}, "undoped_seebeck_coefficient_with_scattering_by_density_of_states_microvolt_per_K": {"600 K": -16, "900 K": 66}, "undoped_seebeck_coefficient_by_axis_microvolt_per_K": {"best conducting": {"600 K": 194, "900 K": 137}, "second": {"600 K": 185, "900 K": 151}, "third": {"600 K": -749, "900 K": -559}}, "undoped_conductivity_over_relaxation_time_1e18_per_ohm_m_s": {"600 K": 0.0014, "900 K": 0.033}, "undoped_conductivity_over_relaxation_time_by_axis_1e18_per_ohm_m_s": {"best conducting": {"600 K": 0.0023, "900 K": 0.055}, "second": {"600 K": 0.0018, "900 K": 0.039}, "third": {"600 K": 0.00022, "900 K": 0.0047}}, "undoped_carriers_of_each_sign_per_cm3": {"600 K": 5700000000000000.0, "900 K": 1.5e+17}, "fermi_level_below_the_valence_band_top_eV": {"300 K": [-0.05, 0.02, 0.21, null], "600 K": [-0.15, -0.02, 0.2, null], "900 K": [-0.27, -0.08, 0.17, null]}, "conductivity_mass_in_electron_masses": {"300 K": [0.17, 0.18, 0.23, null], "600 K": [0.19, 0.2, 0.25, null], "900 K": [0.22, 0.22, 0.27, null]}, "seebeck_mass_in_electron_masses": {"300 K": [0.38, 0.35, 0.24, null], "600 K": [0.32, 0.31, 0.26, null], "900 K": [0.3, 0.3, 0.32, null]}, "highest_power_factor_over_relaxation_time_1e10_W_per_m_K2_s": {"300 K": 5.9, "600 K": 17, "900 K": 32}, "doping_at_that_power_factor_per_cm3": {"300 K": 6e+20, "600 K": 6e+20, "900 K": 7e+20}, "seebeck_coefficient_at_that_power_factor_microvolt_per_K": {"300 K": 41, "600 K": 67, "900 K": 89}, "with_a_coefficient_of_at_least_100_microvolt_per_K": {"highest_power_factor_over_relaxation_time_1e10_W_per_m_K2_s": {"300 K": 4.8, "600 K": 9.1, "900 K": 15}, "doping_at_that_power_factor_per_cm3": {"300 K": 1e+19, "600 K": 2e+19, "900 K": 2e+20}, "seebeck_coefficient_at_that_power_factor_microvolt_per_K": {"300 K": 168, "600 K": 171, "900 K": 100}}, "gap_of_these_bands_eV": 0.81}, "ground_state": {"method": "r²SCAN+rVV10", "program": "dft", "energy_above_hull_meV_per_atom": 51, "magnetic_order": "none"}, "notes_on_the_results": {"notes": ["The bands are r²SCAN's, corrected by a fit to HSE06's own levels at 50 k-points. Near the edges the fit misses a point that is left out of it by about 2 meV, on average.", "The bands have a gap of 0.81 eV, against a gap of 0.61 eV in r²SCAN with spin–orbit coupling.", "Within 0.3 eV of their top, the valence bands have maxima at the zone-boundary point k = (0.5, 0, −0.5) (one valley). Here k is in the reciprocal axes of the conventional cell. Valleys with a barrier of under 15 meV between them count as one. Where two bands cross, the interpolation can make the crossing look like a valley.", "The sums count the calculated bands' states within 1.2 eV of the band edges, with BoltzTraP2's limit on the Fermi function's argument (fd._FD_XMAX) set to 60. For the second set, our script finds the mean squared velocity at each energy in bins of 0.005 meV, on up to eight randomly shifted k-meshes.", "BoltzTraP2 interpolated the bands from 1,350 k-points that symmetry leaves distinct, and misses further points near the edges by about 1 meV. The crystal's lattice planes lie up to 11.4 Å apart, so each k-point near a band edge was put on a line of 16 across the zone, at right angles to those planes. As a check, the sums were repeated with lines of half as many, and with a Fourier series that is smoother from one line to the next, each time with other random shifts. That changes the given tables of Seebeck coefficients and conductivities by 5% or less, with a coefficient's size taken as at least 86 μV/K and at most 500. The values along an axis are null wherever it conducts under 2% as well as the best, since the fit's errors of a few meV can exceed the bands' own dispersion along it.", "The undoped crystal's own electrons and holes change the coefficient by 10 μV/K or more up to 10¹⁸ per cm³ at 900 K, and the second set's often at heavier doping and lower temperature too. Those values hang on the gap, and on giving electrons and holes the same relaxation time.", "The undoped values hang on the gap, and the coefficient above all on the assumption that electrons and holes have the same relaxation time. At 600 K the two sets disagree even in its sign, so the bands alone don't settle it. At 600 K they hold only for a perfect crystal, since a real one's defects can outnumber so few carriers. At 300 K so few carriers cross the gap that they aren't given.", "A Seebeck coefficient is also null where the Fermi level would lie over 0.5 eV beyond the gap, which wasn't calculated.", "The values without an axis are for grains of all orientations side by side. In so low a symmetry the axes are the conductivity's principal ones, which are found anew at each doping and temperature. It can conduct under 5% as well along the third as it does at best, so the coefficient there is of little use, and a few carriers of the other sign can set it.", "The highest power factor is sought among the dopings of 10¹⁷ to 10²¹ per cm³ that give the coefficient the carriers' own sign, and leave the Fermi level within 0.5 eV of the gap. At 300, 600 and 900 K it is still rising at one of those limits. At 300, 600 and 900 K its coefficient is under 100 μV/K in size, so the carriers' own conduction of heat would leave a poor thermoelectric.", "The remaining notes are on the crystal's structure and ground state.", "Another structure of this formula, one built by analogy with a form of BaSnS₂, in space group P2_1/c, lies 9 meV per atom below the crystal.", "At its size, the gap in r²SCAN+rVV10 is typically 20 to 40% too narrow, by our tests, and can be under half the real one."]}, "run_times": {"this_property": ["r²SCAN single point, 2 runs (8 atoms): 6 s (50 k-points) and 12 s (196 k-points) on 4 vCPUs (AMD EPYC).", "r²SCAN single point with band energies (8 atoms, 120 k-points, bands at 200 k-points): 8 s on 16 vCPUs (AMD EPYC).", "r²SCAN single point with band energies (8 atoms, 120 k-points, bands at 21 k-points): 14 s on 4 vCPUs (AMD EPYC).", "r²SCAN+SOC single point with band energies, 6 runs (8 atoms, 100 k-points): from 11 s (bands at 15 k-points) to 33 s (bands at 141 k-points) on 16 vCPUs (Intel Xeon), summing to 2.0 min.", "Gaussian-process model of a hybrid's correction to the bands, 3 runs: 1 s each on 4 vCPUs (AMD EPYC), summing to 3 s.", "HSE06+SOC single point with band energies, 2 runs (8 atoms, 36 k-points, light settings): 79 s (bands at 15 k-points) and 1.7 min (bands at 19 k-points) on 16 vCPUs (Intel Xeon).", "r²SCAN+SOC single point with band energies, 6 runs (8 atoms, 100 k-points): from 53 s to 84 s (both of those: bands at 168 k-points) on 16 vCPUs (Intel Xeon), summing to 6.9 min.", "BoltzTraP2, band interpolation and Boltzmann transport, 3 runs (8 atoms, 5 bands): from 40 s (706 irreducible k-points) to 81 s (1,350 irreducible k-points) on 4 vCPUs (AMD EPYC), summing to 2.8 min.", "BoltzTraP2, band interpolation and search for valleys (8 atoms, 5 bands, 349 irreducible k-points): 14 s on 4 vCPUs (AMD EPYC).", "Together these used 3.5 vCPU-hours."]}}